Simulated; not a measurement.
{"formula": "CuSiO3·H2O", "space_group": "R-3", "property": "relaxed structure and ground state", "method": {"name": "r²SCAN+D3", "program": "dft", "in_general": "The crystal is relaxed with density functional theory in a plane-wave PAW code, using r²SCAN+D3, with spin. That is r²SCAN, a meta-GGA functional, with the D3(BJ) correction for dispersion forces. DFT starts from a learned potential's guess (PET-MAD or PET-OMat) where that lies near the starting structure, and from the starting structure too where the guess goes far. A few collinear magnetic orders are tried wherever a moment survives, and the relaxation keeps the starting symmetry unless such an order lowers it. All this is at 0 K, for perfectly ordered crystals, without zero-point energy, spin–orbit coupling or a Hubbard U. D3 adds an attraction between pairs of atoms, whose strength goes by their elements and their numbers of neighbours. It is used with Becke–Johnson damping and without its three-body term. D4 has one, but its pair terms differ too, since they depend on charges and have other fitted numbers. In the binding between layers, chains or molecules, that difference outweighed the triples in about half of 38 crystals that we compared. For some elements the pairs' strength can change abruptly with the number of neighbours, which put steps of up to 75 meV per atom in the energies of their measured crystals as we scaled the cells. Such steps turned up with Cr, Mn, Fe, Co, Ni, Ge, Mo, Tc, Ru, Pd, In, Sn, W, Re, Tl and Pb, though seldom with some of them."}, "structure": {"cell": {"a": 14.529, "c": 7.729}, "sites": [["Cu", "18f", 0.0027, 0.4058, 0.4353], ["H", "18f", 0.0276, 0.1521, 0.9553], ["H", "18f", 0.0621, 0.8871, 0.1917], ["Si", "18f", 0.0416, 0.8245, 0.5414], ["O", "18f", 0.0195, 0.7192, 0.4355], ["O", "18f", 0.0449, 0.8629, 0.0723], ["O", "18f", 0.0661, 0.5582, 0.3826], ["O", "18f", 0.0716, 0.1803, 0.4154]], "relaxed_in": "r²SCAN+D3", "starting_structure": "a measured one from the Crystallography Open Database", "before_relaxation": {"space_group": "R-3", "cell": {"a": 14.566, "c": 7.778}, "sites": [["Cu", "18f", 0.0039, 0.4065, 0.437], ["H", "18f", 0.04, 0.146, 0.941], ["H", "18f", 0.053, 0.891, 0.18], ["Si", "18f", 0.0418, 0.8244, 0.5413], ["O", "18f", 0.0188, 0.7193, 0.4359], ["O", "18f", 0.0398, 0.8578, 0.0785], ["O", "18f", 0.0656, 0.5588, 0.3806], ["O", "18f", 0.0715, 0.1809, 0.4173]]}}, "values": {"volume_Å3_per_atom": 9.81, "density_g_per_cm3": 3.33, "formation_energy_eV_per_atom": -1.704, "band_gap_eV": 1.85, "least_direct_gap_eV": 1.85, "magnetic_order": "antiferromagnetic", "net_spin_moment_μB_per_formula_unit": 0.0, "largest_atomic_spin_moment_μB": 0.7}, "measured": ["Measured at an unlisted temperature: a = 14.566 Å and c = 7.778 Å (Ribbe et al., American Mineralogist 62, 807, 1977; COD 9000576). The relaxed volume is 1.1% smaller. In the measured cell, the relaxed fractional coordinates put every atom but H within 0.09 Å of its measured place, and every H within 0.27 Å. A measured place of H is often rough, above all where it was found with X-rays, which hardly see H and put it too near the atom that it is bonded to."], "notes_on_the_results": {"notes": ["Relaxed CuSiO₃·H₂O: space group R-3, 48 atoms in the primitive cell, 9.81 Å³ per atom, 3.33 g/cm³", "Neighbours: Cu has 5 O (4 at 1.94 to 1.97 and 1 at 2.47 Å) [1 more O at 2.74 Å]. H1 has 1 O at 0.99 Å, and faces 1 O at 1.69 Å (O–H···O 160°). H2 has 1 O at 0.97 Å, and faces 1 O at 1.85 Å (O–H···O 172°). Si has 4 O at 1.61 to 1.65 Å [SiO₄ tetrahedron, angles 106 to 113°]. O1 and O3 have 1 Si at 1.61 to 1.62 Å and 2 Cu at 1.94 to 1.97 Å. O2 has 2 H at 0.97 and 0.99 Å (110° apart) and 1 Cu at 2.47 Å. O4 has 2 Si at 1.64 and 1.65 Å (129° apart). The shortest Cu–Cu distance is 2.95 Å, Si–Si 2.97 Å and Cu–Si 3.08 Å.", "DFT ends in this structure both from the starting structure and from a learned potential's guess.", "Formation energy: −1.704 eV per atom, from fcc Cu (space group Fm-3m), H₂ molecules, Si (space group Fd-3m) and O₂ molecules.", "Magnetism: antiferromagnetic, with no net moment. Spins are opposed in all of the Cu–Cu pairs at 2.95 Å and in all at 3.14 Å. The spins form (001) layers 1.0 to 1.6 Å apart, two up and two down. The moments within atomic spheres, whose radii are about 0.4 of each atom's shortest bond and so grow with it, are Cu ±0.70 μB.", "This is the lowest state found from 14 collinear starts. On the structure relaxed from parallel spins, rougher runs with fewer k-points give the states these energies in meV per Cu, by the share of Cu–Cu pairs that are opposed: this order (all at 2.95 Å and all at 3.14 Å), −8.3; none at 2.95 Å and all at 3.14 Å, −8.2; all at 2.95 Å and 2/3 at 3.14 Å, −5.6; 2/3 at 2.95 Å and 2/3 at 3.14 Å, −5.4; parallel, 0. With each relaxed and with the full k-points, this state lies 9.2 meV per Cu below parallel spins. The list leaves out further states, from −5.2 up.", "Band gap (r²SCAN+D3): 1.85 eV, direct. That is in the zone of the magnetic cell, which is twice as large as the crystal's primitive cell and folds its bands."]}, "run_times": {"this_calculation": ["The learned potential PET-MAD, first guess at the structure, which DFT may not use (48 atoms): 19 s on 4 vCPUs (Intel Xeon).", "r²SCAN+D3 single point, 16 runs (spin-polarised): from 7 s (48 atoms, 16 k-points, light settings) to 34 s (48 atoms, 3×3×3 k-mesh, light settings) on 16 vCPUs, summing to 4.7 min.", "r²SCAN+D3 single point (48 atoms, 3×3×3 k-mesh, light settings): 18 s on 4 vCPUs (Intel Xeon).", "r²SCAN+D3 relaxation, 7 runs (spin-polarised): from 16 s (48 atoms, 112 k-points, 2 steps) to 69 s (96 atoms, 54 k-points, 2 steps) on 16 vCPUs, summing to 4.4 min.", "r²SCAN+D3 single point with band energies, 2 runs (96 atoms, 54 k-points, spin-polarised): 1.9 min (bands at 25 k-points) and 2.6 min (bands at 39 k-points) on 16 vCPUs (Intel Xeon).", "s-dftd3, D3 dispersion energies at several volumes (48 atoms): 1 s on 4 vCPUs (Intel Xeon).", "Together these used 3.7 vCPU-hours."]}}